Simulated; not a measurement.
{"formula": "Ac5Sn2O12", "space_group": "C2/m", "property": "plasma frequency and Fermi velocity", "method": {"name": "r²SCAN", "program": "The DFT code and BoltzTraP2 26.3.1", "known_error": "In our tests on 28 metals, its plasma frequencies missed the measured ones by 13% in the median and were mostly too high, most of all in the magnets Fe and FeSn, at 1.7 and 2.6 times the measured."}, "notes": ["BoltzTraP2 interpolated the bands from 1414 irreducible k-points. The sums over the Fermi surface are at 300 K, without spin–orbit coupling. The plasma frequency is Drude's, unscreened. All electrons are taken to have one mean free path λ, which isn't calculated. Correlations that make electrons heavier are left out.", "These are the figures of the magnetic order that is given, and can change much with that order.", "The remaining notes are on the crystal's structure and ground state.", "r²SCAN can give a metal moments that are too large, or that the real one lacks, and can choose the wrong order."], "caution": "The crystal's structure or ground state is in some doubt; see the notes after the results.", "values": {"plasma_frequency_eV": 0.62, "rms_fermi_velocity_1e5_m_per_s": 0.68, "resistivity_times_mean_free_path_1e-16_ohm_m2": 95.8, "lowest_plasma_frequency_eV": 0.53, "highest_plasma_frequency_eV": 0.73, "resistivity_times_mean_free_path_along_best_axis_1e-16_ohm_m2": 76.7, "resistivity_times_mean_free_path_along_worst_axis_1e-16_ohm_m2": 115, "spin_polarisation_of_current_percent": -100}, "structure": {"cell": {"a": 13.437, "b": 6.358, "c": 8.026, "beta": 107.08}, "sites": [["Ac", "2a", 0, 0, 0], ["Ac", "4i", 0.3031, 0, 0.6605], ["Ac", "4i", 0.3091, 0, 0.1445], ["Sn", "4h", 0, 0.2415, 0.5], ["O", "4i", 0.0014, 0, 0.6768], ["O", "4i", 0.4984, 0, 0.6713], ["O", "8j", 0.1562, 0.2484, 0.0782], ["O", "8j", 0.1591, 0.2643, 0.5792]], "relaxed_in": "r²SCAN", "starting_structure": "a calculated one from the Alexandria database"}, "ground_state": {"method": "r²SCAN", "program": "dft", "energy_above_hull_meV_per_atom": 37, "magnetic_order": "ferromagnetic", "kind_of_order_is_decided_in_this_method": false}, "notes_on_the_results": {"notes": ["The plasma frequency is 0.73 eV along b, 0.58 at 25° from [101] and 0.53 at 5° from [10−1], with a root mean square of 0.62.", "The resistivity times λ is 76.7 × 10⁻¹⁶ Ω m² along b, 104 at 20° from the normal to the ab plane and 115 at 20° from a, with a harmonic mean of 95.8.", "The mean plasma frequency is 0.03 eV for the majority spin and 0.62 eV for the minority spin, which add in squares. In these sums the two spins have 0.00 and 0.54 states per eV and atom. With one relaxation time, the current's spin polarisation is 100%, in favour of the minority spin.", "The remaining notes are on the crystal's structure and ground state.", "The magnetic order is undecided, since a rougher run with opposed spins, which are slight within the atomic spheres, ended near or below parallel spins and wasn't followed up.", "The crystal's carriers and moments are those of holes in its anions' p bands. A functional without exact exchange spreads such holes too far, and so can a hybrid on the same symmetric structure. A real crystal would probably trap them, on single anions or in bonds between two, and not be a magnetic metal."]}, "run_times": {"this_property": ["r²SCAN single point with band energies, 9 runs (19 atoms, 288 k-points, spin-polarised): from 2.4 min (bands at 72 k-points) to 6.5 min (bands at 320 k-points) on 16 vCPUs, summing to 45 min.", "BoltzTraP2, band interpolation and Boltzmann transport, 4 runs (19 atoms): from 4 s (17 bands, 72 irreducible k-points) to 11 s (18 bands, 1,414 irreducible k-points) on 4 vCPUs (AMD EPYC), summing to 24 s.", "Together these used 12 vCPU-hours."]}}